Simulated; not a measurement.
{"formula": "CsNa2Bi", "space_group": "P-3m1", "property": "spin–orbit splittings at the band edges", "method": {"name": "r²SCAN with spin–orbit coupling", "program": "dft", "known_error": "In our tests on 11 semiconductors with no atom heavier than tellurium, r²SCAN's split-off energies were typically 5% under the measured ones (in Carrier and Wei, arXiv:cond-mat/0403409), while its gaps are usually too narrow, and its spin splittings have had only one test against measurement (Sakano et al., arXiv:1205.3005)."}, "notes": ["The bands, and so the gap, were made self-consistent with spin–orbit coupling, with no atom moved.", "The remaining notes are on the crystal's structure and ground state.", "Without spin–orbit coupling, the gap in r²SCAN+rVV10 of a compound of Pb, Bi or Po can be far wider than the real one, as it is in PbTe and Bi₂Te₃.", "With spin–orbit coupling a gap in r²SCAN+rVV10 is usually too narrow, so it needn't be nearer the real one than the gap without."], "values": {"r²SCAN_gap_without_the_coupling_eV": 0.44, "r²SCAN_gap_with_the_coupling_eV": 0.0}, "structure": {"cell": {"a": 5.578, "c": 11.332}, "sites": [["Cs", "2d", "1/3", "2/3", 0.1001], ["Na", "2c", 0, 0, 0.3192], ["Na", "2d", "1/3", "2/3", 0.429], ["Bi", "2d", "1/3", "2/3", 0.7108]], "relaxed_in": "r²SCAN+rVV10", "starting_structure": "a guess, made by putting other elements into another crystal's structure, and relaxing or resizing it with learned potentials"}, "ground_state": {"method": "r²SCAN+rVV10", "program": "dft", "energy_above_hull_meV_per_atom": 5, "magnetic_order": "none"}, "notes_on_the_results": {"notes": ["With the coupling any gap is under 0.05 eV in this functional, so there are no band edges to tell of."]}, "run_times": {"this_property": ["r²SCAN single point, 2 runs (8 atoms): 6 s (36 k-points) and 9 s (196 k-points) on 4 vCPUs (Intel Xeon).", "r²SCAN single point with band energies, 2 runs (8 atoms, 108 k-points): 8 s (bands at 6 k-points) and 18 s (bands at 68 k-points) on 4 vCPUs (Intel Xeon).", "r²SCAN+SOC single point with band energies (8 atoms, 75 k-points, with a search for the band edges over many further k-points): 11 s on 16 vCPUs (Intel Xeon).", "Together these used 5.7 vCPU-minutes."]}}